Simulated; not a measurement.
{"formula": "Ca5SnS6", "space_group": "C2/m", "property": "relaxed structure and formation energy", "method": {"name": "r²SCAN", "program": "dft", "known_error": "On compounds other than oxides and halides in our tests, it missed measured formation enthalpies by 0.06 eV per atom and volumes by 1.6% on average. Its competing phases and elements may have used any of our builds. Put on one zero, their energies agreed within 0.13 meV per atom in nine of ten, but about one magnetic run in fifty ended in another state."}, "notes": ["A learned potential took the relaxation's first steps, and DFT finished it. No distortion of lower symmetry was looked for, except any that an order of spins or orbitals brings, so the crystal may be unstable against one.", "The values with spin–orbit coupling rest on a further run, with no atom moved. All the others leave it out.", "The hull is built from a list of measured and predicted phases of these elements, in the same method. Most of those were relaxed by a learned potential and then loosely by DFT, which in a few left the potential's cell as it was.", "A label such as Ca1 counts that element's sites, in the structure's order.", "The formation energy is relative to fcc Ca, grey Sn and orthorhombic S₈.", "Our list of phases has no other structure of this formula, so none was compared.", "The gap in r²SCAN is typically 20 to 30% too narrow, by our tests."], "values": {"formation_energy_eV_per_atom": -2.099, "energy_above_hull_meV_per_atom": 33, "cohesive_energy_eV_per_atom": 4.72, "band_gap_eV": 2.18, "gap_is_direct": false, "least_direct_gap_eV": 2.46, "density_g_per_cm3": 3.01, "volume_Å3_per_atom": 23.51, "magnetic_order": "none", "formation_energy_with_spin_orbit_eV_per_atom": -2.096, "band_gap_with_spin_orbit_eV": 2.18, "least_direct_gap_with_spin_orbit_eV": 2.46, "dimensions_of_bonding": 3, "is_polar": false, "nearest_neighbours_Å": {"Ca–S": 2.82, "Sn–S": 2.91}, "neighbours": {"Ca1": "6 S (2 at 2.82 and 4 at 2.87 Å) [CaS₆ octahedron]", "Ca2": "6 S (2 at 2.84, 2 at 2.85 and 2 at 2.87 Å) [CaS₆ octahedron]", "Ca3": "6 S (4 at 2.86 and 2 at 2.87 Å) [CaS₆ octahedron]", "Sn": "6 S at 2.91 Å [SnS₆ octahedron]", "S1": "5 Ca (1 at 2.82, 2 at 2.85 and 2 at 2.87 Å) and 1 Sn at 2.91 Å", "S2": "5 Ca (1 at 2.84, 2 at 2.86 and 2 at 2.87 Å) and 1 Sn at 2.91 Å"}, "lowest_mixture_of_other_formulas": [{"formula": "CaS", "space_group": "Fm-3m", "share_of_atoms": 0.833, "formation_energy_eV_per_atom": -2.461, "structure_is_from": "the Materials Project"}, {"formula": "SnS", "space_group": "Pnma", "share_of_atoms": 0.167, "formation_energy_eV_per_atom": -0.488, "structure_is_from": "the Materials Project"}], "energy_above_that_mixture_meV_per_atom": 33}, "structure": {"cell": {"a": 7.02, "b": 12.158, "c": 7.015, "beta": 109.49}, "sites": [["Ca", "2a", 0, 0, 0], ["Ca", "4g", 0, 0.3351, 0], ["Ca", "4h", 0, 0.1672, 0.5], ["Sn", "2d", 0, 0.5, 0.5], ["S", "4i", 0.2454, 0, 0.7534], ["S", "8j", 0.2462, 0.1694, 0.247]], "relaxed_in": "r²SCAN", "before_relaxation": {"source": "a calculated one from the Alexandria database", "space_group": "C2/m", "cell": {"a": 7.046, "b": 12.204, "c": 7.041, "beta": 109.5}, "sites": [["Ca", "2a", 0, 0, 0], ["Ca", "4g", 0, 0.3353, 0], ["Ca", "4h", 0, 0.1672, 0.5], ["Sn", "2d", 0, 0.5, 0.5], ["S", "4i", 0.2451, 0, 0.7535], ["S", "8j", 0.2459, 0.1695, 0.2469]]}}, "notes_on_the_results": {"notes": ["Through their 6 S, Ca1 and Ca2 each share edges with 10 Ca and 2 Sn, and corners with 4 Ca (Ca–S–Ca 178°) and 2 Sn. Through its 6 S, Ca3 shares edges with 9 Ca and 3 Sn, and corners with 6 Ca (Ca–S–Ca 178°). Through its 6 S, Sn shares edges with 12 Ca, and corners with 6 Ca.", "The relaxed crystal is itself among the listed phases, one from Alexandria.", "No moments survive from a start with parallel spins.", "The band gap is indirect, from the zone-boundary point k = (0, 0, 0.5) to the zone-boundary point k = (0, 1, 0). The least direct gap lies at the zone-boundary point k = (0, 1, 0). Here k is in the reciprocal axes of the conventional cell."]}, "run_times": {"relaxation_and_ground_state": ["The learned potential PET-MAD, first guess at the structure, which DFT may not use (12 atoms): 17 s on 4 vCPUs (AMD EPYC).", "r²SCAN single point, 2 runs (12 atoms): 8 s (3×3×3 k-mesh) and 18 s (36 k-points, spin-polarised) on 4 vCPUs (AMD EPYC).", "r²SCAN relaxation (12 atoms, 36 k-points, 4 steps): 16 s on 4 vCPUs (AMD EPYC).", "r²SCAN relaxation (12 atoms, 135 k-points, 2 steps): 11 s on 16 vCPUs (AMD EPYC).", "r²SCAN single point with band energies (12 atoms, 36 k-points, bands at 66 k-points): 8 s on 16 vCPUs (AMD EPYC).", "r²SCAN single point with band energies (12 atoms, 36 k-points, bands at 17 k-points): 16 s on 4 vCPUs (AMD EPYC).", "r²SCAN+SOC single point with band energies (12 atoms, 3×3×3 k-mesh, bands at 10 k-points): 9 s on 16 vCPUs (AMD EPYC).", "Together these used 12 vCPU-minutes."]}}